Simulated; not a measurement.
{"formula": "HfCu", "space_group": "P4/nmm", "property": "orbital make-up of the electronic states", "method": {"name": "r²SCAN, with Löwdin's projections of the states", "program": "our DFT code", "known_error": "In our tests on 61 crystals, our DFT code and VASP agreed within 0.05 eV on a centre and 1 point on a share nine times in ten, but another choice of orbitals often changes a share by 10 to 60% of itself, and typically moves a centre by 0.1 eV, or by 0.3 for an early metal's d and 0.7 for a metal's p."}, "notes": ["Our DFT code projects the states on free atoms' orbitals, made orthogonal by Löwdin's method, and our own script averages over energy, so counts and shares are approximate.", "A shell's centre is the mean energy of the middle 80% of its filled states, over all its element's atoms, and its marks are the means around their 10% and 90% points. Its count includes its share of the bonds, so a formally empty shell has one too.", "Energies are from the Fermi level, and states are counted down to −12 eV, or −17 for Hf 5d. A shell may have gaps between its marks, so its centre is a mean and needn't be a level. Weight in a distant band can pull a mark far out, and the centre too.", "Densities of states are of both spins, and are converged to about 5%, except beside narrow peaks and in dips. Those at the Fermi level are averaged over about 0.1 eV, so beside a steep edge they take in its tail.", "The rest of the states lies in shells that aren't named, such as most elements' outer s, or in no orbital, as between the atoms. Most metals' empty p shells aren't projected on, so their neighbours' counts and shares take in part of that weight.", "These states are calculated without spin–orbit coupling, which would split Hf 5d."], "caution": "The crystal's structure or ground state is in some doubt; see the notes after the results.", "structure": {"origin_choice": 2, "cell": {"a": 3.256, "c": 6.292}, "sites": [["Hf", "2c", 0.25, 0.25, 0.1581], ["Cu", "2c", 0.25, 0.25, 0.5974]], "relaxed_in": "r²SCAN", "starting_structure": "a calculated one, made by putting other elements into a structure from the Materials Project or the Crystallography Open Database and relaxing it with the learned potential PET-OMat"}, "values": {"filled_shells": {"Hf 5d": {"electrons_per_atom": 3.2, "centre_eV": -1.93, "lower_mark_eV": -4.5, "upper_mark_eV": -0.4}, "Cu 3d": {"electrons_per_atom": 9.7, "centre_eV": -3.49, "lower_mark_eV": -4.4, "upper_mark_eV": -2.5}}, "states_at_the_fermi_level_per_eV_per_atom": 0.54, "mean_states_per_eV_per_atom_in_ranges_from_the_fermi_level": {"−1.5 to 0 eV": 0.67, "−0.3 to 0 eV": 0.58, "0 to 0.3 eV": 0.47, "0 to 1.5 eV": 0.36}, "shares_at_the_fermi_level_percent": {"Hf 5d": 63, "Cu 3d": 5, "the rest": 32}, "states_at_the_fermi_level_per_eV_per_atom_of_its_element": {"Hf 5d": 0.69, "Cu 3d": 0.054}}, "ground_state": {"method": "r²SCAN", "program": "our DFT code", "energy_above_hull_meV_per_atom": 24, "magnetic_order": "none"}, "notes_on_the_results": {"notes": ["Within 1.5 eV of the Fermi level the density of states, per eV and atom and averaged over about 0.1 eV, is highest (0.91) at the lower end of that range. Within 1.5 eV of the Fermi level it is lowest (0.26) at +0.75 eV.", "The remaining notes are on the crystal's structure and ground state.", "Only estimates put some other structures of this formula higher, so one may still be lower. They rest on stored DFT results in VASP's r²SCAN, shifted by a fit to the scale of our DFT code's r²SCAN. Only the shift depends on structures that a learned potential relaxed."]}, "run_times": {"this_property": ["Our DFT code, r²SCAN single point with density of states (4 atoms, 726 k-points, 4,400-point k-mesh for the density of states): 21 s on 4 vCPUs (AMD EPYC)."]}}